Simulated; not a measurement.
{"formula": "LiBaVF6", "space_group": "C2", "property": "magnetocrystalline anisotropy and orbital moments", "method": {"name": "r²SCAN with spin–orbit coupling, in the projected form, by second variation", "program": "dft", "known_error": "Our tests hardly cover such a crystal, and so don't give its error. r²SCAN has no unique form for spins that can tilt. On 60 random magnets with small cells, in the DFT code but with older PAW data and coarser k-meshes, the spin–orbit part in its multicollinear form, which we trust less, differed from the projected form's by a median of 21%, and had the other sign for 6. In the projected form, second variation came within 10% of self-consistent runs for 56 of the 58 of those that had both."}, "notes": ["These values belong to the calculated collinear order, which may well not be the real one, and another order would have others.", "An element's sites are numbered as they come in the structure.", "The remaining notes are on the crystal's structure and ground state.", "The crystal's structure is within 0.1 Å of space group P312.", "In our tests on five chlorides and bromides, the gap in r²SCAN with a U was up to 1.5 eV too narrow. We have tested no fluoride, whose gap may be several eV too narrow.", "r²SCAN+U can choose the wrong magnetic order, or give one to a crystal that really has none.", "With a U, an order of the d orbitals can distort a crystal far more than it really does."], "caution": "Some of these results are doubtful; see the notes after them.", "structure": {"cell": {"a": 5.276, "b": 9.073, "c": 5.577, "beta": 90.47}, "sites": [["Li", "2a", 0, 0, 0], ["Ba", "2b", 0, 0.3321, 0.5], ["V", "2a", 0, 0.6653, 0], ["F", "4c", 0.1182, 0.8275, 0.2002], ["F", "4c", 0.1823, 0.5276, 0.2011], ["F", "4c", 0.1974, 0.1479, 0.1991]], "relaxed_in": "r²SCAN+U (U = 1 eV on V)", "starting_structure": "a calculated one from the Alexandria database"}, "values": {"anisotropy_constant_MJ_per_m3": 0.016, "anisotropy_energy_meV_per_magnetic_atom": 0.013, "easy_axis": "[−0.09 0 1]", "hard_axis": "[1 0 0.09]", "direction_is_clear_of_the_known_error": false, "spin_magnetisation_T": 0.17, "orbital_moments_μB": {"spins along [−0.09 0 1]": {"V": -0.038}, "spins along b": {"V": -0.037}}}, "ground_state": {"method": "r²SCAN+U", "program": "dft", "energy_above_hull_meV_per_atom": 23, "magnetic_order": "ferromagnetic", "kind_of_order_is_decided_in_this_method": false}, "notes_on_the_results": {"notes": ["These values may be far off, even in sign, since it is an insulator whose V has 2 of one spin's d orbitals, and none of the other's, over 80% full.", "Spin–orbit coupling is added to the collinear state by second variation. In r²SCAN the spin moments within atomic spheres are V 1.53 μB. This calculation leaves out the U, so its moments and gap differ from the ground state's. Without spin–orbit coupling, and on a rough k-mesh, the gap is about 1.2 eV.", "The easiest direction comes out as [−0.09 0 1]. Spins along b cost 0.0132 meV per magnetic atom more, and along [1 0 0.09], the hardest, 0.1510. The barrier between the first two is K = 0.0158 MJ/m³, to within about 0.0006 from the k-points and their smearing. K is less than semilocal functionals usually miss by in an insulator, so which direction is easier isn't settled.", "In meV per magnetic atom, the energy along b less that along [−0.09 0 1] is made of +0.0144 from spin–orbit coupling in second variation and −0.0012 from the dipolar fields between the atoms (without a sample's shape). Half the change in each element's spin–orbit energy is Li +0.0000, Ba +0.0004, V +0.0150, F −0.0009. That splits what two elements cause together equally between them, and would add up to the first part if second order were exact.", "Orbital moments are means over a site's atoms, projected on orthogonalised (Löwdin) atomic orbitals, in second variation, and positive where parallel to the atom's spin.", "The anisotropy field 2|K|/M would be 0.228 T and the hardness 0.81, but no field, magnetic hardness or energy product is given as a value, since K's sign isn't settled.", "The dipolar part is summed over the spin density of the run without spin–orbit coupling. It leaves out each atom's field on itself, taking an atom to be all the points that lie nearest to it. With touching spheres as the atoms, it would be −0.0001 meV per magnetic atom, in place of −0.0012.", "In its projected form, r²SCAN sees the spin density only along the direction that is being tested, so a tilt of the spins away from that direction has no exchange field.", "The finest k-mesh has 648 points, with a smearing of 0.05 eV. The directions are compared by their free energies at that smearing. The PAW data and the cutoff, of 627 eV, are the defaults of the DFT code.", "The anisotropy is for 0 K, and includes the dipolar energy. We haven't tested the orbital moments against measurements. The anisotropy belongs to the distorted crystal, and can be quite different in space group P312, with which the relaxation began.", "The remaining notes are on the crystal's structure and ground state.", "The crystal's relaxation began in space group P312 with 9 atoms in the primitive cell, and didn't keep that symmetry.", "The magnetic order is undecided, since the lowest states are too close to rank with confidence."]}, "run_times": {"this_property": ["r²SCAN single point (9 atoms, 81 k-points, spin-polarised): 33 s on 4 vCPUs (Intel Xeon).", "NumPy and SciPy, dipolar sum over the spin density: 7 s on 4 vCPUs (Intel Xeon).", "r²SCAN single point with force-theorem magnetic anisotropy, continued from the converged state (9 atoms, 81 k-points, 648-point k-mesh for the non-self-consistent bands, spin-polarised): 2.5 min on 4 vCPUs (Intel Xeon).", "Together these used 13 vCPU-minutes."]}}